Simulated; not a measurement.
{"material": "amorphous Ge₅₀Te₃₀Se₂₀", "nominal_atomic_percent": {"Ge": 50.0, "Se": 20.0, "Te": 30.0}, "how_its_cells_were_made": "A learned potential (a NEP) cooled 6 melts of about 100 atoms (starting temperature 1200 K) at 0.7 K/ps, under 0.3 GPa, and another, PET-MAD, annealed them. VASP, in r²SCAN+rVV10 without spin, then relaxed each glass's atoms and volume at 0 K. The melts were cooled under a load, which was chosen to bring six trial glasses near their measured densities. So fast a quench leaves more disorder than a real glass has, and the composition may really crystallise or unmix.", "cell": "Number 1 of 6. One cell's values scatter about the glass's.", "atoms_in_the_cell": {"Ge": 50, "Se": 20, "Te": 30}, "structure": {"method": "A learned potential's quench, last relaxed in r²SCAN+rVV10 by our DFT code.", "cubic_cell_side_angstrom": 14.115, "positions_angstrom": {"Ge": [[10.27, 13.29, 5.41], [5.34, 5.7, 8.54], [11.94, 0.46, 11.13], [5.98, 7.86, 13.24], [10.15, 12.64, 7.87], [8.15, 11.59, 10.85], [6.7, 2.73, 4.51], [1.25, 4.89, 12.16], [8.69, 13.66, 3.48], [3.08, 13.77, 5.18], [0.45, 9.76, 11.12], [8.1, 13.85, 13.07], [5.79, 12.84, 7.84], [2.79, 12.89, 9.8], [6.26, 13.22, 3.55], [8.35, 3.81, 10.24], [8.51, 3.24, 12.69], [13.82, 2.3, 8.87], [3.34, 4.98, 1.15], [2.36, 7.75, 8.27], [4.2, 2.09, 12.33], [13.32, 7.45, 1.65], [9.57, 6.73, 12.71], [10.19, 9.48, 10.34], [1.4, 8.94, 5.21], [12.22, 8.99, 11.92], [13.4, 7.87, 5.98], [9.7, 3.06, 6.1], [13.04, 11.99, 13.55], [2.29, 9.78, 1.21], [13.9, 10.26, 8.74], [3.65, 7.98, 4.66], [5.6, 11.33, 11.13], [13.12, 5.5, 5.36], [13.6, 13.48, 5.56], [7.95, 10.28, 2.1], [10.36, 5.33, 3.38], [5.5, 2.57, 7.25], [11.41, 9.44, 6.2], [9.96, 2.7, 8.65], [9.36, 8.6, 5.01], [11.46, 10.58, 8.41], [1.85, 2.86, 1.23], [10.02, 0.39, 9.55], [5.34, 4.6, 3.05], [0.46, 1.13, 12.72], [8.6, 6.26, 10.49], [0.66, 13.6, 3.03], [7.44, 6.96, 5.42], [2.98, 3.83, 6.74]], "Se": [[8.8, 5.07, 0.11], [7.01, 6.38, 3.14], [2.77, 5.33, 8.79], [11.75, 1.02, 5.1], [3.73, 4.6, 12.84], [11.98, 6.68, 12.72], [10.12, 7.34, 9.05], [10.84, 5.5, 5.96], [4.47, 13.43, 11.55], [2.7, 0.98, 0.01], [4.77, 10.0, 12.97], [7.8, 0.07, 10.49], [1.09, 1.87, 3.3], [14.07, 3.37, 13.85], [4.32, 10.92, 9.06], [11.41, 12.31, 11.88], [8.04, 10.53, 4.68], [9.48, 12.28, 1.68], [12.26, 9.86, 0.1], [0.5, 9.4, 3.0]], "Te": [[5.4, 8.24, 6.59], [10.31, 1.43, 13.33], [4.67, 1.2, 3.48], [3.45, 0.72, 7.71], [10.46, 8.0, 2.71], [7.53, 0.95, 6.59], [8.75, 2.08, 2.83], [8.46, 9.02, 13.28], [13.36, 13.88, 8.5], [7.73, 4.9, 6.95], [5.81, 3.26, 9.91], [2.88, 12.28, 2.31], [11.95, 11.43, 4.49], [6.5, 1.95, 13.87], [13.75, 7.54, 8.54], [6.3, 7.55, 10.42], [13.15, 4.91, 2.83], [2.41, 8.05, 10.94], [0.26, 3.3, 6.45], [12.03, 3.85, 9.9], [1.3, 11.85, 12.48], [1.54, 6.79, 0.26], [8.0, 11.06, 8.16], [1.47, 11.07, 6.77], [1.76, 2.27, 10.49], [4.99, 11.81, 5.4], [4.51, 8.68, 2.35], [3.02, 5.41, 4.44], [12.95, 13.97, 1.11], [5.86, 12.11, 1.25]]}}, "density": {"method": "The volume that VASP's r²SCAN+rVV10 gave after the learned potential's quench.", "known_error": "It was about 4% under the measured density in 32 chalcogenide glasses and films.", "g_per_cm3": 5.34}, "thermal_conductivity": {"method": "Calculated by the harmonic theory of Allen and Feldman, in r²SCAN+rVV10 without spin, by our plane-wave PAW DFT code. That relaxed the cell's atoms again at its volume, to 0.003 eV/Å, and found its force constants by perturbation theory, at 300 eV and Γ. They were interpolated to 4×4×4 wavevectors. The long-ranged forces of the Born charges are left out in this cell, where the filled and empty levels at that k-point, which may be a defect's, lie within 0.5 eV, and the levels there are smeared by 0.05 eV. A mode's diffusivity sums its couplings to the others by the heat flux, and we gave that sum's delta function a Gaussian's standard deviation of 0.36 meV, which is four spacings of the lower half of the modes. The modes have Bose–Einstein statistics, and the structure is frozen at every temperature. Anharmonicity, the long free paths of sound waves, any electrons' heat and a film's interfaces are left out.", "known_error": "It usually reads low, and it failed its check on changes. For about 35 chalcogenide glasses and films at room temperature, it gave a median of about 0.75 of the measured value, and 0.6 to 1.15 for eight in ten. Most bulk selenides read about 0.7, as did Ge₂Sb₂Te₅, the best-measured film, while one laboratory's films and two Te-rich glasses mostly read high. It followed the changes among bulk Ge–Ga–Se glasses, but among like tellurides it did worse than assuming none. Other temperatures are unchecked, and many such glasses soften or crystallise below 600 K.", "at_300_k_w_per_m_k": 0.185, "along_x_y_and_z_at_300_k_w_per_m_k": [0.19, 0.197, 0.168], "by_temperature_w_per_m_k": {"100 K": 0.167, "150 K": 0.177, "200 K": 0.182, "250 K": 0.184, "300 K": 0.185, "400 K": 0.186, "500 K": 0.186, "600 K": 0.187}}, "run_times": ["r²SCAN+rVV10 relaxation, perturbation theory and Allen–Feldman sums in our DFT code (100 atoms): 1,051 s on 16 vCPUs (AMD EPYC)."]}